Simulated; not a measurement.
{"formula": "Y6Ru5Pd", "space_group": "Immm", "property": "electric field gradients and quadrupole couplings", "method": {"name": "r²SCAN", "program": "dft", "known_error": "In our tests on 74 crystals, 83 quadrupole couplings of various elements lay typically 10% from the measured ones, and within 25% four times in five, though small ones can be far off."}, "caution": "Some of these results are doubtful; see the notes after them.", "values": {"sites": null}, "structure": {"cell": {"a": 4.818, "b": 6.83, "c": 14.421}, "sites": [["Y", "4g", 0, 0.244, 0], ["Y", "8l", 0, 0.2532, 0.3311], ["Ru", "2b", 0, 0.5, 0.5], ["Ru", "4i", 0, 0, 0.1658], ["Ru", "4j", 0.5, 0, 0.3337], ["Pd", "2c", 0.5, 0.5, 0]], "relaxed_in": "r²SCAN", "starting_structure": "a guess, made by putting other elements into a known structure and scaling its cell"}, "ground_state": {"method": "r²SCAN", "program": "dft", "energy_above_hull_meV_per_atom": 22, "magnetic_order": "none"}, "notes_on_the_results": {"notes": ["The gradients are for atoms at rest. Vzz is the tensor's principal value of largest size, in 10²¹ V/m², and η its asymmetry. C_Q is the size of eQVzz/h, for ¹⁰⁵Pd, which has spin 5/2 and Q = +660 mb (Stone, IAEA, INDC(NDS)-0833, 2021). A site's number counts its element's sites in the structure's order. None is given as a value, since a gradient at Pd didn't settle.", "The gradient at Pd didn't settle, since its Vzz of about +0.21 changes by 0.18 on a coarser mesh of k-points.", "Vzz at other sites: Y1 +0.53, Y2 +0.88, Ru1 +4.01, Ru2 −0.32 (with η = 0.81, so of unsure sign), Ru3 −2.23.", "At another element's site that isn't called unsure, a coarser mesh of k-points may change the gradient by up to a quarter, or by 0.04 × 10²¹ V/m² where it is small."]}, "run_times": {"this_property": ["r²SCAN single point with electric field gradients, 2 runs (12 atoms): 10 s (432 k-points) and 25 s (960 k-points) on 16 vCPUs."]}}